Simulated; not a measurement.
{"formula": "Y2SnSi2", "space_group": "P4/mbm", "property": "electric field gradients and quadrupole couplings", "method": {"name": "r²SCAN", "program": "dft", "known_error": "In our tests on 74 crystals, 83 quadrupole couplings of various elements lay typically 10% from the measured ones, and within 25% four times in five, though small ones can be far off."}, "notes": ["The gradients are for atoms at rest. Vzz is the tensor's principal value of largest size.", "Spin–orbit coupling is left out, which can move the gradients at and beside Sn. In our tests it moved some heavy elements' by next to nothing, and Bi's in Bi₂Se₃ by over half."], "caution": "Some of these results are doubtful; see the notes after them.", "values": {"sites": {"Y": {"Vzz_1e21_V_per_m2": 6.28, "asymmetry": 0.39}, "Sn": {"Vzz_1e21_V_per_m2": -18.4, "asymmetry": 0.0}, "Si": {"Vzz_1e21_V_per_m2": -3.36, "asymmetry": 0.5, "Vzz_axis": "along c"}}}, "structure": {"cell": {"a": 7.298, "c": 4.184}, "sites": [["Y", "4g", 0.18, 0.68, 0], ["Sn", "2b", 0, 0, 0.5], ["Si", "4h", 0.3856, 0.8856, 0.5]], "relaxed_in": "r²SCAN", "starting_structure": "a calculated one from the Alexandria database"}, "ground_state": {"method": "r²SCAN", "program": "dft", "energy_above_hull_meV_per_atom": 50, "magnetic_order": "none"}, "notes_on_the_results": {"notes": ["By Löwdin's projections, Si's p orbital along the axis of Vzz holds 1.15 electrons, and the two across it 0.94 each on average. These counts move charge from anions to cations, so they compare only between sites with like neighbours, and to about 0.03 electron. In our tests such counts followed large changes of a gradient, but not always those of about 10%.", "At Y and Sn, a coarser mesh of k-points may change the gradient by up to a quarter, or by 0.04 × 10²¹ V/m² where it is small."]}, "run_times": {"this_property": ["r²SCAN single point with electric field gradients, 2 runs (10 atoms): 9 s (882 k-points) and 11 s (1,782 k-points) on 16 vCPUs (AMD EPYC).", "r²SCAN single point (10 atoms, 384 k-points): 17 s on 4 vCPUs (AMD EPYC).", "Together these used 6.5 vCPU-minutes."]}}